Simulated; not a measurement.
{"formula": "Pd4Ag3Au", "space_group": "I4/mmm", "property": "relaxed structure and formation energy", "method": {"name": "r²SCAN", "program": "dft", "known_error": "On alloys and other crystals with few anions or none in our tests, it missed measured formation enthalpies by 0.05 eV per atom and volumes by 1.5% on average. Its competing phases and elements may have used any of our builds. Put on one zero, their energies agreed within 0.13 meV per atom in nine of ten, but about one magnetic run in fifty ended in another state."}, "notes": ["A learned potential took the relaxation's first steps, and DFT finished it. No distortion of lower symmetry was looked for, except any that an order of spins or orbitals brings, so the crystal may be unstable against one.", "The values with spin–orbit coupling rest on a further run, with no atom moved. All the others leave it out.", "The hull is built from a list of measured and predicted phases of these elements, in the same method. Most of those were relaxed by a learned potential and then loosely by DFT, which in a few left the potential's cell as it was.", "In our tests the cohesive energies of 22 transition metals missed by 0.4 eV per atom on average, and a compound carries its elements' errors in proportion.", "The states at the Fermi level are averaged over about 0.1 eV.", "A label such as Ag1 counts that element's sites, in the structure's order.", "The formation energy is relative to fcc Pd (ferromagnetic in r²SCAN, unlike the real metal; the moments lower that metal by about 10 meV per Pd atom), fcc Ag and fcc Au.", "Our list of phases has no other structure of this formula, so none was compared."], "structure": {"cell": {"a": 3.997, "c": 16.066}, "sites": [["Pd", "8g", 0, 0.5, 0.1251], ["Ag", "2a", 0, 0, 0], ["Ag", "4e", 0, 0, 0.25], ["Au", "2b", 0, 0, 0.5]], "relaxed_in": "r²SCAN", "before_relaxation": {"source": "a calculated one from the Alexandria database", "space_group": "I4/mmm", "cell": {"a": 4.036, "c": 16.287}, "sites": [["Pd", "8g", 0, 0.5, 0.125], ["Ag", "2a", 0, 0, 0], ["Ag", "4e", 0, 0, 0.2501], ["Au", "2b", 0, 0, 0.5]]}}, "values": {"formation_energy_eV_per_atom": -0.078, "energy_above_hull_meV_per_atom": 12, "cohesive_energy_eV_per_atom": 3.63, "band_gap_eV": 0.0, "states_at_fermi_level_per_eV_per_atom": 0.42, "unenhanced_sommerfeld_coefficient_mJ_per_K2_per_mol_of_atoms": 0.99, "density_g_per_cm3": 12.25, "volume_Å3_per_atom": 16.04, "magnetic_order": "none", "formation_energy_with_spin_orbit_eV_per_atom": -0.079, "band_gap_with_spin_orbit_eV": 0.0, "states_at_fermi_level_with_spin_orbit_per_eV_per_atom": 0.43, "dimensions_of_bonding": 3, "is_polar": false, "nearest_neighbours_Å": {"Ag–Ag": 2.83, "Ag–Au": 2.83, "Pd–Pd": 2.83}, "neighbours": {"Pd": "4 Pd at 2.83 Å, 6 Ag at 2.83 Å and 2 Au at 2.83 Å [cuboctahedron]", "Ag1": "4 Au at 2.83 Å and 8 Pd at 2.83 Å [cuboctahedron]", "Ag2": "4 Ag at 2.83 Å and 8 Pd at 2.83 Å [cuboctahedron]", "Au": "4 Ag at 2.83 Å and 8 Pd at 2.83 Å [cuboctahedron]"}, "shortest_distances_of_other_pairs_Å": {"Au–Au": 4.0}, "lowest_mixture_of_other_formulas": [{"formula": "PdAg", "space_group": "R-3m", "share_of_atoms": 0.5, "formation_energy_eV_per_atom": -0.076, "structure_is_from": "the Materials Project"}, {"formula": "Pd2AgAu", "space_group": "Imma", "share_of_atoms": 0.5, "formation_energy_eV_per_atom": -0.104, "structure_is_by_analogy": true}], "energy_above_that_mixture_meV_per_atom": 12}, "notes_on_the_results": {"notes": ["No lower state came from starting with parallel spins."]}, "run_times": {"relaxation_and_ground_state": ["The learned potential PET-MAD, first guess at the structure, which DFT may not use (8 atoms): 24 s on 4 vCPUs (AMD EPYC).", "r²SCAN single point, 5 runs (8 atoms): from 7 s (243 k-points, light settings) to 12 s (243 k-points, spin-polarised, light settings) on 4 vCPUs (AMD EPYC), summing to 51 s.", "r²SCAN relaxation (8 atoms, 400 k-points, 5 steps): 20 s on 4 vCPUs (AMD EPYC).", "r²SCAN single point with band energies (8 atoms, 400 k-points, bands at 157 k-points): 25 s on 4 vCPUs (AMD EPYC).", "r²SCAN single point with density of states (8 atoms, 144 k-points, 1,152-point k-mesh for the density of states): 18 s on 4 vCPUs (AMD EPYC).", "r²SCAN+SOC single point with density of states (8 atoms, 144 k-points, 1,152-point k-mesh for the density of states): 20 s on 16 vCPUs (AMD EPYC).", "Together these used 15 vCPU-minutes."]}}